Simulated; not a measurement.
{"subject": "A step of wet etching: the In–As bond of In(OH)₂(H₂O)–AsH₂, attacked in water by H₃O⁺ (hydrolysis), with 1 further water molecule", "context": "The cluster is a free molecule that stands for one site of InAs, with no lattice to hold it. A metal starts with at most four neighbours here, fewer than it has in many solids, and so may react far more easily than its film. Its levels include its uptake of water, which is taken to be fast, so they aren't like for like with a nonmetal's. It can take up only the case's own few waters, which it shares with any second metal, so it may still have too few. The etchant is met in acid baths. Clusters and etchants are crossed systematically, so this needn't be a workable etch, and one step's rate isn't a film's etch rate.", "cluster_smiles": "[OH][In:1]([OH])(<-[OH2])[AsH2:2]", "etchant_smiles": "[OH3+:3]", "numbered_atoms": "1 is the centre, 2 leaves it, and 3 or an atom like it attacks. Protons on N, O, S and halogens are free to move, so the names are of the starting forms.", "total_charge": 1, "method": {"search": "A learned potential (OrbMol-v2), with a correction for the solvent that we fitted to DFT, searched at random for the complexes, intermediates and saddles, with protons passing directly or by way of the other molecules. It kept only paths on which the named etchant breaks the named bond, though a water may bind the centre too, and which leave the cluster's other bonds whole. So an attack by another of the molecules, on another bond or on a capping group may be faster. Most of that search ran on a quicker network that we taught to copy the potential, which then refined the lowest. A second search tried more of the waters on each metal, and other ways of sharing them and their protons, at the minima and saddles of the likelier paths, and a third did so again at those that then seemed to decide the barrier. DFT converged those that seemed clearly lower, and ωB97M-V chose among them. B3LYP-D4 binds each of a metal's ligands about 10 kJ/mol more weakly than ωB97M-V. That, and its liking for H₃O⁺, were then allowed for in choosing those forms, the paths and the side wells. All structures are closed shells, so no path by way of radicals, or of the solid's own electrons and holes, was searched.", "structures_and_vibrations": "B3LYP-D4 in PySCF, in a C-PCM continuum of water with SMD's radii (but at least 2 Å for metals), then converged the lowest candidates, followed each saddle downhill to both its ends by relaxations in short steps, and gave the vibrations, by differences of its forces. Its basis is def2-SVP on H to F, and def2-TZVP on heavier atoms without the main groups' f functions, with diffuse functions on N, chalcogens and halogens. Every structure, vibration and energy here is from DFT or beyond. ", "energies": "Final energies are single points by PySCF, in the def2-TZVPD basis with density fitting, in SMD's continuum of water at 25 °C, with SMD18's radii for Br and I and at least 2 Å for each metal. Elements past Kr have def2's scalar-relativistic core potentials, and there is no other relativity, no spin–orbit coupling and no counterpoise correction. The second continuum is C-PCM, with 1.2 times the van der Waals radii (1.32 Å for H, and at least 2.4 Å for metals) and no surface tensions. The values in a vacuum are on the same structures. There most ions with two or more negative charges don't bind their last electrons, which only the basis holds in. CCSD(T) is a composite estimate of its basis limit in a vacuum, with ωB97M-V's solvation energy added: Hartree–Fock in quadruple zeta, MP2's correlation extrapolated from triple and quadruple zeta (both by PySCF), and Psi4's DLPNO-CCSD(T) less its local MP2 in triple zeta, with its normal cut-offs, but for a tight one on pairs and looser ones on triples. The bases are jun-cc-pV(n+d)Z for H, B to F and Al to Cl, cc-pwCVnZ for the d block, and aug-cc-pwCVnZ less its highest diffuse shell for the heavier p block, with core potentials from Cu on. The d block's outer cores and the heavier p block's d shells are correlated, and other cores are frozen. On 14 small reactions of ours, the local approximation was 0.014 eV (0.6% of their mean size) from canonical CCSD(T) on average, and at most 0.04 eV (3%), and bound every complex a little too weakly.", "charges_and_bond_orders": "Charges, Wiberg's bond orders (both in intrinsic atomic orbitals) and frontier levels are ωB97M-V's in SMD. Atoms are numbered by their lines in that point's own structure, and angles are in degrees.", "free_energies": "A free energy adds to each method's energy the zero-point and thermal terms of a rigid rotor and harmonic oscillator, with Grimme's free-rotor entropy for soft modes, at 1 mol/L. Each state is the lowest arrangement that was found for it, with no symmetry number or entropy of conformers, so values are for one bond. Changes of conformer and of hydrogen bonds, the moves of protons away from an intermediate's centre or within the reactants' and products' complexes, and a metal's uptake of water are all taken to be fast.", "barriers_and_rates": "The barrier is the largest rise in free energy along the path, from the separate reactants, their complex, or any intermediate that is reached before that rise's top. B3LYP-D4, with estimated thermal terms, judges which minima off the path are so reached. But where such a minimum seemed deep enough to raise the barrier, and its way in lay within about 30 kJ/mol of that top, ωB97M-V at 25 °C settles it for all methods. Every method's barrier is along the path that is lowest by ωB97M-V, which needn't be its own lowest. Rates are Eyring's, with no tunnelling or recrossing. The continuum is that of pure water at 25 °C at every temperature, which is a rough stand-in for a hot or concentrated bath, and its own entropy is counted in the energy. Bringing molecules together costs a gas's entropy here, so a barrier from the separate reactants probably grows too fast with temperature, by roughly 15 kJ/mol in 100 K, and these rates give no reliable activation energy."}, "known_errors": "These calculations missed their check against measurements, in every method. On 31 measured rates of molecules in water, ωB97M-V's barriers are 13 kJ/mol (17%) off on average, which is over a hundredfold in rate. It orders 49 of 53 clearly different pairs of molecules' rates rightly, but its differences are about as far off as the measured ones are large. Against 19 etch rates of Si, Ge and their compounds, each taken as one site's barrier, it's 27 kJ/mol (30%) off, and orders only 16 of 21 clear pairs rightly, so it doesn't predict selectivities. Its 22 activation energies are 30 kJ/mol (51%) too low on average. No molecule tested an oxidation, fluoride's attack on Si, or any bond of Si or Ge but Si–O, and nothing tested HfO₂, ZrO₂, a low-k film or any III–V compound but AlN. For metals, ωB97M-V's barriers are 15 kJ/mol (29%) too low on average for eight exchanges on dissolved Al and Ga. Against nine etch rates of metals' oxides they are 44 (54%) too low, and order only 8 of 14 clear pairs rightly. The continuum alone hydrates a small ion too weakly, so with few waters the separate reactants lie too high, by tens of kJ/mol where there are none, and the levels above them are too low. The barrier can still be much higher, with so little water to carry a proton or hydrate the group that leaves. Water's own path also runs in such a bath, so a barrier above water's doesn't mean that this etchant slows the step. In our own tests, three new searches in place of the one, with an earlier and less thorough way of following them up, moved 102 barriers by 4 kJ/mol (6%) on average, 13 of them by over 10, and by at most 26. Converging and vibrating the structures again in a triple-zeta basis on every atom moved 21 smaller cases' barriers by 1.2 kJ/mol (1.4%) on average, and by at most 4. The forces leave out the grid's response. Adding it, on a finer grid, moved 34 structures' free energies by 0.3 kJ/mol on average (0.4% of a typical barrier), and by at most 3.", "separate_reactants": {"about": "The zero of every level is the cluster alone at 1 mol/L, and the etchant together with its waters at 1 mol/L, each in the continuum. Its metal has taken up no more water there, so the other levels include any that it then binds.", "cluster": {"centre": "In2", "centre's_charge": 1.33, "centre's_neighbours": [{"atoms": "In2–As5", "group": "AsH₂, which leaves", "length_ang": 2.59, "bond_order": 0.94, "charge": -0.16}, {"atoms": "In2–O1", "group": "OH", "length_ang": 2.078, "bond_order": 0.55, "charge": -1.02, "hydrogen_bonds_accepted": 0, "angle_from_the_leaving_atom": 128}, {"atoms": "In2–O3", "group": "OH₂", "length_ang": 2.346, "bond_order": 0.23, "charge": -0.73, "hydrogen_bonds_accepted": 0, "angle_from_the_leaving_atom": 106}, {"atoms": "In2–O4", "group": "OH", "length_ang": 2.08, "bond_order": 0.55, "charge": -1.02, "hydrogen_bonds_accepted": 0, "angle_from_the_leaving_atom": 128}], "highest_filled_eV": -8.872, "lowest_empty_eV": 0.272}, "etchant_with_its_waters": {"molecules": "H₃O⁺ + H₂O", "highest_filled_eV": -13.067}}, "mechanism": "hydrolysis, in which the metal's uptake of water isn't counted as a step of its own", "lowest_path_found": [{"point": "the reactants' complex", "molecules": "AsInH₁₁O₅⁺", "free_energy_at_25_C_kJ_per_mol": {"ωB97M-V": -59.7, "PBE0-D3(BJ)": -48.7, "r²SCAN-D4": -53.9, "LC-ωPBE-D3(BJ)": -53.0, "ωB97M-V in C-PCM": -81.4}, "energy_without_thermal_terms_by_ωB97M-V_kJ_per_mol": -106.0, "centre": "In2", "centre's_charge": 1.31, "centre's_neighbours": [{"atoms": "In2–As5", "group": "AsH₂, which leaves", "length_ang": 2.589, "bond_order": 0.94, "charge": -0.16}, {"atoms": "In2–O1", "group": "OH", "length_ang": 2.065, "bond_order": 0.56, "charge": -1.0, "hydrogen_bonds_accepted": 0, "angle_from_the_leaving_atom": 179}, {"atoms": "In2–O3", "group": "OH₂", "length_ang": 2.424, "bond_order": 0.21, "charge": -0.73, "hydrogen_bonds_accepted": 0, "angle_from_the_leaving_atom": 95}, {"atoms": "In2–O4", "group": "OH₂", "length_ang": 2.405, "bond_order": 0.21, "charge": -0.73, "hydrogen_bonds_accepted": 0, "angle_from_the_leaving_atom": 98}, {"atoms": "In2–O6", "group": "OH₂", "length_ang": 2.427, "bond_order": 0.21, "charge": -0.73, "hydrogen_bonds_accepted": 0, "angle_from_the_leaving_atom": 94}, {"atoms": "In2–O7", "group": "OH₂", "length_ang": 2.412, "bond_order": 0.21, "charge": -0.73, "hydrogen_bonds_accepted": 0, "angle_from_the_leaving_atom": 94}], "imaginary_modes_counted_as_real_per_cm": ["56i", "44i"]}, {"point": "saddle 1", "what": "Between the two ends of its descents, H14 moves from O6 to As5, H15 moves from O7 to O6 and H18 moves from O4 to O7.", "unstable_mode_per_cm": "1014i", "that_mode_mostly_changes": ["O6–H14", "As5–H14"], "free_energy_at_25_C_kJ_per_mol": {"ωB97M-V": 56.2, "PBE0-D3(BJ)": 43.5, "r²SCAN-D4": 45.8, "LC-ωPBE-D3(BJ)": 42.9, "ωB97M-V in C-PCM": 60.7}, "energy_without_thermal_terms_by_ωB97M-V_kJ_per_mol": -0.2, "centre": "In2", "centre's_charge": 1.45, "centre's_neighbours": [{"atoms": "In2–As5", "group": "AsH₃, which leaves", "length_ang": 2.576, "bond_order": 0.8, "charge": 0.11}, {"atoms": "In2–O1", "group": "OH", "length_ang": 2.043, "bond_order": 0.63, "charge": -0.98, "hydrogen_bonds_accepted": 0, "angle_from_the_leaving_atom": 137}, {"atoms": "In2–O3", "group": "OH₂", "length_ang": 2.299, "bond_order": 0.26, "charge": -0.74, "hydrogen_bonds_accepted": 0, "angle_from_the_leaving_atom": 99}, {"atoms": "In2–O4", "group": "OH", "length_ang": 2.089, "bond_order": 0.52, "charge": -0.96, "hydrogen_bonds_accepted": 1, "angle_from_the_leaving_atom": 107}], "other_changing_bonds": [{"atoms": "As5–H14", "length_ang": 1.688, "bond_order": 0.63}, {"atoms": "O6–H14", "length_ang": 1.354, "bond_order": 0.29}]}, {"point": "intermediate 1", "what": "an intermediate with the bond whole, and no new group other than water on the metal", "molecules": "AsInH₉O₄⁺ + H₂O", "free_energy_at_25_C_kJ_per_mol": {"ωB97M-V": -8.8, "PBE0-D3(BJ)": -2.4, "r²SCAN-D4": -4.0, "LC-ωPBE-D3(BJ)": -20.9, "ωB97M-V in C-PCM": 0.5}, "energy_without_thermal_terms_by_ωB97M-V_kJ_per_mol": -63.0, "centre": "In2", "centre's_charge": 1.49, "centre's_neighbours": [{"atoms": "In2–As5", "group": "AsH₃, which leaves", "length_ang": 2.641, "bond_order": 0.62, "charge": 0.34}, {"atoms": "In2–O1", "group": "OH", "length_ang": 2.075, "bond_order": 0.54, "charge": -0.95, "hydrogen_bonds_accepted": 1, "angle_from_the_leaving_atom": 119}, {"atoms": "In2–O3", "group": "OH", "length_ang": 2.054, "bond_order": 0.6, "charge": -0.99, "hydrogen_bonds_accepted": 0, "angle_from_the_leaving_atom": 121}, {"atoms": "In2–O4", "group": "OH₂", "length_ang": 2.357, "bond_order": 0.23, "charge": -0.72, "hydrogen_bonds_accepted": 0, "angle_from_the_leaving_atom": 89}, {"atoms": "In2–O7", "group": "OH₂", "length_ang": 2.312, "bond_order": 0.26, "charge": -0.74, "hydrogen_bonds_accepted": 0, "angle_from_the_leaving_atom": 93}], "imaginary_modes_counted_as_real_per_cm": ["37i"]}, {"point": "saddle 2", "what": "Between the two ends of its descents, In2–As5 breaks.", "unstable_mode_per_cm": "68i", "that_mode_mostly_changes": ["In2–As5"], "free_energy_at_25_C_kJ_per_mol": {"ωB97M-V": 2.7, "PBE0-D3(BJ)": 21.3, "r²SCAN-D4": 11.4, "LC-ωPBE-D3(BJ)": 2.4, "ωB97M-V in C-PCM": 2.0}, "energy_without_thermal_terms_by_ωB97M-V_kJ_per_mol": -41.3, "note": "By ωB97M-V, with the thermal terms, it lies under a neighbouring minimum, and so is no barrier from that side.", "centre": "In2", "centre's_charge": 1.61, "centre's_neighbours": [{"atoms": "In2–As5", "group": "AsH₃, which leaves", "length_ang": 3.595, "bond_order": 0.13, "charge": 0.15}, {"atoms": "In2–O1", "group": "OH", "length_ang": 2.032, "bond_order": 0.62, "charge": -0.98, "hydrogen_bonds_accepted": 0, "angle_from_the_leaving_atom": 78}, {"atoms": "In2–O3", "group": "OH", "length_ang": 2.034, "bond_order": 0.62, "charge": -0.98, "hydrogen_bonds_accepted": 0, "angle_from_the_leaving_atom": 77}, {"atoms": "In2–O4", "group": "OH₂", "length_ang": 2.241, "bond_order": 0.28, "charge": -0.71, "hydrogen_bonds_accepted": 0, "angle_from_the_leaving_atom": 151}, {"atoms": "In2–O6", "group": "OH₂", "length_ang": 2.304, "bond_order": 0.25, "charge": -0.71, "hydrogen_bonds_accepted": 0, "angle_from_the_leaving_atom": 70}, {"atoms": "In2–O7", "group": "OH₂", "length_ang": 2.3, "bond_order": 0.26, "charge": -0.71, "hydrogen_bonds_accepted": 0, "angle_from_the_leaving_atom": 128}], "other_imaginary_modes_counted_as_real_per_cm": ["78i"]}, {"point": "the products' complex", "molecules": "InH₈O₅⁺ + AsH₃", "free_energy_at_25_C_kJ_per_mol": {"ωB97M-V": 3.6, "PBE0-D3(BJ)": 19.3, "r²SCAN-D4": 12.0, "LC-ωPBE-D3(BJ)": 0.8, "ωB97M-V in C-PCM": 9.1}, "energy_without_thermal_terms_by_ωB97M-V_kJ_per_mol": -44.2, "centre": "In2", "centre's_charge": 1.66, "centre's_neighbours": [{"atoms": "In2–As5", "group": "AsH₃, which leaves", "length_ang": 4.205, "bond_order": 0.04, "charge": 0.14}, {"atoms": "In2–O1", "group": "OH", "length_ang": 2.034, "bond_order": 0.62, "charge": -0.98, "hydrogen_bonds_accepted": 0}, {"atoms": "In2–O3", "group": "OH", "length_ang": 2.033, "bond_order": 0.64, "charge": -0.98, "hydrogen_bonds_accepted": 0}, {"atoms": "In2–O4", "group": "OH₂", "length_ang": 2.223, "bond_order": 0.29, "charge": -0.71, "hydrogen_bonds_accepted": 0}, {"atoms": "In2–O6", "group": "OH₂", "length_ang": 2.294, "bond_order": 0.26, "charge": -0.71, "hydrogen_bonds_accepted": 0}, {"atoms": "In2–O7", "group": "OH₂", "length_ang": 2.29, "bond_order": 0.26, "charge": -0.72, "hydrogen_bonds_accepted": 0}]}], "barrier": {"at_25_C_kJ_per_mol": {"ωB97M-V": 115.9, "PBE0-D3(BJ)": 92.2, "r²SCAN-D4": 99.7, "LC-ωPBE-D3(BJ)": 96.0, "ωB97M-V in C-PCM": 142.1}, "range_over_the_methods_kJ_per_mol": 49.9, "that_range_as_percent_of_ωB97M-V's_barrier": 43, "by_ωB97M-V_it_runs": "from the reactants' complex to saddle 1", "its_parts_by_ωB97M-V_kJ_per_mol": {"energy_in_a_vacuum": 139.4, "the_continuum": -33.7, "zero_point_energy": -2.8, "thermal_enthalpy": -11.8, "minus_T_times_entropy": 24.8}, "the_same_rise_by_the_structures'_B3LYP-D4_kJ_per_mol": 96.0}, "rates": [{"celsius": 25, "barrier_by_ωB97M-V_kJ_per_mol": 115.9, "log10_of_the_rate_per_second_with_1_mol_per_L_of_etchant": {"ωB97M-V": -7.5, "PBE0-D3(BJ)": -3.4, "r²SCAN-D4": -4.7, "LC-ωPBE-D3(BJ)": -4.0, "ωB97M-V in C-PCM": -12.1}}, {"celsius": 80, "barrier_by_ωB97M-V_kJ_per_mol": 119.6, "log10_of_the_rate_per_second_with_1_mol_per_L_of_etchant": {"ωB97M-V": -4.8, "PBE0-D3(BJ)": -1.3, "r²SCAN-D4": -2.4, "LC-ωPBE-D3(BJ)": -1.9, "ωB97M-V in C-PCM": -8.7}}, {"celsius": 160, "barrier_by_ωB97M-V_kJ_per_mol": 125.1, "log10_of_the_rate_per_second_with_1_mol_per_L_of_etchant": {"ωB97M-V": -2.1, "PBE0-D3(BJ)": 0.7, "r²SCAN-D4": -0.2, "LC-ωPBE-D3(BJ)": 0.3, "ωB97M-V in C-PCM": -5.3}}], "net_reaction": {"about": "That bond's reaction with the neutral reagent, between separate molecules in the continuum with no explicit water, each at 1 mol/L but for water, which is pure. Against eight measured equilibria, ωB97M-V's net reactions are 28 kJ/mol (109%) too favourable for the four in which HF replaces a borate's OH, and 6 (47%) off on average for the rest.", "smiles": "O + [OH][In]([OH])(<-[OH2])[AsH2] >> [AsH3] + [OH][In]([OH])([OH])<-[OH2]", "free_energy_at_25_C_kJ_per_mol": {"ωB97M-V": 39.3, "PBE0-D3(BJ)": 50.1, "r²SCAN-D4": 41.3, "LC-ωPBE-D3(BJ)": 35.0, "CCSD(T)": 39.5, "ωB97M-V in C-PCM": 41.1}, "energy_without_thermal_terms_by_ωB97M-V_kJ_per_mol": 62.0}, "starts_in_the_search": 10235, "series": ["In(OH)₂(H₂O) bound to an element of group V, in which what changes is the group that leaves", "M(OH)₂(H₂O)–AsH₂, in which what changes is the element M", "In(OH)₂(H₂O)–AsH₂ with each etchant"], "structures_ang": {"the separate cluster": ["O -0.539 2.284 -0.703", "In -0.107 0.570 0.389", "O -0.529 -0.839 -1.438", "O -1.982 0.349 1.265", "As 2.180 -0.184 1.342", "H 0.273 2.638 -1.095", "H -0.407 -1.780 -1.226", "H -1.444 -0.767 -1.762", "H -1.946 -0.334 1.951", "H 2.767 -0.292 -0.064", "H 1.734 -1.646 1.341"], "the reactants' complex": ["O -1.375 1.472 -0.588", "In 0.021 0.115 0.100", "O 1.457 0.979 -1.650", "O -1.141 -1.346 -1.417", "As 1.756 -1.588 0.993", "O 0.831 1.942 1.476", "O -1.645 -0.432 1.757", "H -1.047 2.372 -0.443", "H 2.046 0.298 -2.016", "H -0.577 -2.072 -1.731", "H -1.455 -0.899 -2.221", "H 2.196 -1.964 -0.421", "H 0.712 -2.702 1.037", "H -2.546 -0.207 1.470", "H 1.361 1.623 2.225", "H 0.121 2.472 1.875", "H -1.672 -1.381 1.963", "H 0.956 1.318 -2.410"], "saddle 1": ["O 1.965 -1.538 -2.627", "In 1.078 -0.791 -0.945", "O -0.951 -0.133 -1.803", "O 1.594 1.212 -0.652", "As 0.259 -1.703 1.321", "O -1.370 0.653 2.293", "O -0.872 1.942 0.018", "H 2.006 -2.506 -2.570", "H -1.109 2.874 -0.098", "H -1.227 0.637 -1.249", "H 1.957 1.602 -1.463", "H 1.456 -2.148 2.111", "H -0.446 -3.003 1.067", "H -0.670 -0.470 2.005", "H -1.195 1.226 1.485", "H -0.921 1.087 3.038", "H -1.656 -0.797 -1.719", "H 0.102 1.855 -0.212"], "intermediate 1": ["O -0.988 -0.904 1.341", "In 0.579 -0.331 0.108", "O 2.514 -0.433 0.789", "O 0.756 -2.582 -0.566", "As 0.048 0.322 -2.395", "O -2.172 1.413 1.845", "O 0.278 1.831 0.872", "H -1.464 -1.653 0.951", "H 2.783 0.440 1.114", "H 0.934 -3.181 0.178", "H 1.478 -2.737 -1.198", "H 0.664 -0.562 -3.436", "H 0.486 1.696 -2.798", "H -0.645 1.878 1.254", "H -1.877 0.463 1.730", "H -2.281 1.541 2.799", "H -1.408 0.307 -2.749", "H 0.315 2.491 0.161"], "saddle 2": ["O -1.146 1.342 1.066", "In -0.375 -0.421 0.413", "O 0.072 -1.607 -1.178", "O -0.170 -1.716 2.231", "As 1.014 1.899 -1.955", "O 1.804 0.075 0.976", "O -2.481 -1.346 0.410", "H -0.582 2.061 0.739", "H 0.902 -1.293 -1.569", "H -1.013 -2.019 2.610", "H 0.325 -1.309 2.963", "H 1.820 1.396 -3.145", "H 1.452 3.348 -2.130", "H -3.194 -0.695 0.524", "H 2.120 0.719 0.314", "H 2.407 -0.686 0.906", "H -0.264 2.077 -2.763", "H -2.691 -1.824 -0.410"], "the products' complex": ["O -1.724 -0.842 0.509", "In 0.062 -1.221 -0.388", "O 1.244 -2.781 -0.938", "O 0.879 0.670 -1.223", "As -0.377 2.665 1.157", "O 1.279 -0.703 1.486", "O -0.990 -1.418 -2.413", "H -1.571 -0.512 1.408", "H 1.888 -2.968 -0.238", "H 0.568 0.866 -2.124", "H 0.593 1.431 -0.661", "H -0.090 4.046 1.725", "H -1.888 2.825 1.199", "H -0.932 -2.307 -2.803", "H 1.056 0.173 1.849", "H 2.242 -0.689 1.344", "H -0.302 1.966 2.507", "H -1.937 -1.200 -2.395"]}, "run_times": ["search by a learned potential (OrbMol-v2) plus a model of solvation, 5 runs (7 to 18 atoms): 55 to 1,311 s each on 16 vCPUs (AMD EPYC).", "convergence of saddles, with the descents to their ends, by B3LYP-D4 in C-PCM water, in PySCF, 4 runs (18 atoms): 258 to 520 s each on 8 vCPUs (AMD EPYC, Intel Xeon).", "relaxation of the lowest candidates by B3LYP-D4 in C-PCM water, in PySCF, 4 runs (18 atoms): 56 to 378 s each on 8 vCPUs (AMD EPYC).", "vibrations by B3LYP-D4 in C-PCM water, in PySCF, 6 runs (18 atoms): 254 to 411 s each on 16 vCPUs (AMD EPYC).", "def2-TZVPD single points in PySCF, in four functionals in SMD water, and in ωB97M-V also in C-PCM and a vacuum, 12 runs (3 to 18 atoms): 18 to 394 s each on 4 vCPUs (AMD EPYC, Intel Xeon).", "relaxation of the lowest candidates by B3LYP-D4 in C-PCM water, in PySCF, 5 runs (3 to 11 atoms): 15 to 184 s each on 4 vCPUs (AMD EPYC, Intel Xeon).", "vibrations by B3LYP-D4 in C-PCM water, in PySCF, 5 runs (3 to 11 atoms): 7 to 252 s each on 4 vCPUs (AMD EPYC).", "search by a learned potential (OrbMol-v2) plus a model of solvation, 4 runs (3 to 10 atoms): 10 to 211 s each on 4 vCPUs (AMD EPYC)."]}